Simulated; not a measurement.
{"formula": "Y3Cu2Ga", "space_group": "P-3m1", "property": "plasma frequency and Fermi velocity", "method": {"name": "r²SCAN", "program": "The DFT code and BoltzTraP2 26.3.1", "known_error": "In our tests on 28 metals, its plasma frequencies missed the measured ones by 13% in the median and were mostly too high, most of all in the magnets Fe and FeSn, at 1.7 and 2.6 times the measured."}, "notes": ["BoltzTraP2 interpolated the bands from 4654 irreducible k-points. The sums over the Fermi surface are at 300 K, without spin–orbit coupling. The plasma frequency is Drude's, unscreened. All electrons are taken to have one mean free path λ, which isn't calculated. Correlations that make electrons heavier are left out."], "values": {"plasma_frequency_eV": 2.55, "rms_fermi_velocity_1e5_m_per_s": 3.21, "resistivity_times_mean_free_path_1e-16_ohm_m2": 27.1, "lowest_plasma_frequency_eV": 2.45, "highest_plasma_frequency_eV": 2.6, "resistivity_times_mean_free_path_along_best_axis_1e-16_ohm_m2": 25.8, "resistivity_times_mean_free_path_along_worst_axis_1e-16_ohm_m2": 30.1}, "structure": {"cell": {"a": 4.961, "c": 12.134}, "sites": [["Y", "2c", 0, 0, 0.2438], ["Y", "2d", "1/3", "2/3", 0.0785], ["Y", "2d", "1/3", "2/3", 0.5842], ["Cu", "1a", 0, 0, 0], ["Cu", "1b", 0, 0, 0.5], ["Cu", "2d", "1/3", "2/3", 0.8327], ["Ga", "2d", "1/3", "2/3", 0.332]], "relaxed_in": "r²SCAN", "starting_structure": "a calculated one from the Alexandria database"}, "ground_state": {"method": "r²SCAN", "program": "dft", "energy_above_hull_meV_per_atom": 42, "magnetic_order": "none"}, "notes_on_the_results": {"notes": ["The plasma frequency is 2.60 eV in the ab plane and 2.45 along c, with a root mean square of 2.55. On their own k-mesh, these sums have 0.52 states per eV and atom at the Fermi level.", "The resistivity times λ is 25.8 × 10⁻¹⁶ Ω m² in the ab plane and 30.1 along c, with a harmonic mean of 27.1."]}, "run_times": {"this_property": ["r²SCAN single point with band energies, 16 runs (12 atoms, 243 k-points): from 8 s (bands at 50 k-points) to 42 s (bands at 931 k-points) on 16 vCPUs (AMD EPYC), summing to 7.5 min.", "BoltzTraP2, band interpolation and Boltzmann transport, 5 runs (12 atoms, 8 bands): from 4 s (285 irreducible k-points) to 27 s (1,593 irreducible k-points) on 4 vCPUs (AMD EPYC), summing to 49 s.", "BoltzTraP2, band interpolation and Boltzmann transport (12 atoms, 8 bands, 4,654 irreducible k-points): 75 s on 32 vCPUs (AMD EPYC).", "Together these used 2.7 vCPU-hours."]}}